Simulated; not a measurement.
{"series": "Selective deposition: each inhibitor on Mo(110), with half a layer of O in threefold hollows (2×1)", "what_changes": "the inhibitor", "about": "These values are gathered from the members' own records, and the series may have further members that aren't given here. A pair of members is compared in the methods that have both. The methods disagree on it if two put it in opposite orders, each by more than any stated margin, and it's otherwise too close to tell if one is within that margin. Signs are counted likewise. A percentage is null where the mean size is within the margin. Agreement between methods doesn't show that they're right.", "quantities": [{"quantity": "the whole molecule's adsorption energy, in eV", "methods_and_checks": ["Plane-wave PAW DFT on slabs in the DFT code. Learned potentials proposed the structures, r²SCAN+rVV10 converged them, and any other method is a single point on those. Energies have no zero-point terms. The fastest of the searched reactions is taken for each member, by transition-state theory at 250 °C and 10 Pa, so its sort can change along the series. No rate can exceed the gas's collisions with a site. A star marks what is bound to the surface, and an amorphous face is one small patch, whose sites may not be typical. A product can fall back until its by-product leaves, or until a further step uses it up, which is assumed to take a second. An H atom that splits off an arriving molecule on a metal is assumed not to return. This method's transition states missed our check against measurements: r²SCAN+rVV10 put 18 of 19, mostly of small molecules on silicon and metals, lower against the gas than experiments do, and was off by 0.38 eV on average (76% of their mean size, or 3.7 decades in a rate at 250 °C), and rev-vdW-DF2 by 0.30 eV (59%). A second check judged r²SCAN+rVV10's mean errors by pass marks that we fixed beforehand. Its measurements are mostly of small molecules, and its desorptions mostly of weakly bound ones, near 200 K. The 55 free-energy barriers to desorption from metals were 22% off, mostly too high, which passes, but is no better than guessing one value for all (rev-vdW-DF2 was 30% off, mostly too low, and misses). Without Au and Ag r²SCAN+rVV10's error is 32%, which would miss. The 31 on bare oxides and graphite were 18% off, which passes (rev-vdW-DF2 was 29% off, and misses). The 20 prefactors of desorption were 1.5 decades off, mostly too high, which only just passes, but is no better than guessing one value for all. The 16 free-energy barriers to a first reaction on metals were 26% off, mostly too low, which misses (rev-vdW-DF2 was 26% off, mostly too low, and misses). The 14 free-energy barriers to a layer's decomposition on metals were 51% off, mostly too high, which misses, and is no better than guessing one value for all (rev-vdW-DF2 was 50% off, and misses). The worst was four times too high, in a perfect layer that left its fragments no free site, and 3 more layers gave no value. The 10 chances that a precursor reacts at a collision were 4.2 decades off, too high in 8, which misses, and is no better than guessing one value for all (rev-vdW-DF2 was 4.0 decades off, too high in 8, and misses). About half of those references are our estimates from the dose that saturates a face, whereas the calculation is for its best site. The 12 chances that H₂ or CH₄ reacts at a collision with a metal were 1.6 decades off, too high in 12, which passes (rev-vdW-DF2 was 1.0 decades off, too high in 10, and passes). The 43 full layers' densities were 27% off, which misses. On metals the outcome was right for 42 of 43 molecules that react on heating, and 18 of 27 that leave whole, which misses. Another 5 of its slowest cases hadn't ended. No rate was checked for a precursor of Mo, Ru or Hf, on a native oxide, or for any precursor on a layer. These are calculated steps on ideal slabs, and no forecast of whether or where a film grows, even where the methods agree. A rule that we built on such steps called 22 of 50 published cases of selective deposition rightly (44%), where always saying “no selectivity” gets 25."], "members": [{"member": "BuSH [butanethiol]", "r²SCAN+rVV10": -1.45, "rev-vdW-DF2": -1.29, "optB88-vdW": -1.4}, {"member": "SiMe₃(NMe₂) [(dimethylamino)trimethylsilane]", "r²SCAN+rVV10": -0.93, "rev-vdW-DF2": -0.72, "optB88-vdW": -0.9}, {"member": "aniline", "r²SCAN+rVV10": -1.38, "rev-vdW-DF2": -1.22, "optB88-vdW": -1.35}], "agreement": {"margin": 0.03, "all methods": {"on_each_member's_sign": {"agree": 3, "disagree": 0}, "on_each_pair's_order": {"agree": 3, "disagree": 0}}, "rev-vdW-DF2 against r²SCAN+rVV10": {"on_each_member's_sign": {"agree": 3, "disagree": 0}, "on_each_pair's_order": {"agree": 3, "disagree": 0}, "mean_difference": 0.177, "mean_absolute_difference_as_percent_of_the_mean_size": 14.1, "mean_absolute_difference_in_changes_between_members_as_percent_of_their_mean_size": 9.6}, "optB88-vdW against r²SCAN+rVV10": {"on_each_member's_sign": {"agree": 3, "disagree": 0}, "on_each_pair's_order": {"agree": 3, "disagree": 0}, "mean_difference": 0.0367, "mean_absolute_difference_as_percent_of_the_mean_size": 2.9, "mean_absolute_difference_in_changes_between_members_as_percent_of_their_mean_size": 3.8}}}, {"quantity": "the energy of the fastest reaction's top, from the reactants, in eV", "methods_and_checks": ["Plane-wave PAW DFT on slabs in the DFT code. Learned potentials proposed the structures, r²SCAN+rVV10 converged them, and any other method is a single point on those. Energies have no zero-point terms. The fastest of the searched reactions is taken for each member, by transition-state theory at 250 °C and 10 Pa, so its sort can change along the series. No rate can exceed the gas's collisions with a site. A star marks what is bound to the surface, and an amorphous face is one small patch, whose sites may not be typical. A product can fall back until its by-product leaves, or until a further step uses it up, which is assumed to take a second. An H atom that splits off an arriving molecule on a metal is assumed not to return. This method's transition states missed our check against measurements: r²SCAN+rVV10 put 18 of 19, mostly of small molecules on silicon and metals, lower against the gas than experiments do, and was off by 0.38 eV on average (76% of their mean size, or 3.7 decades in a rate at 250 °C), and rev-vdW-DF2 by 0.30 eV (59%). A second check judged r²SCAN+rVV10's mean errors by pass marks that we fixed beforehand. Its measurements are mostly of small molecules, and its desorptions mostly of weakly bound ones, near 200 K. The 55 free-energy barriers to desorption from metals were 22% off, mostly too high, which passes, but is no better than guessing one value for all (rev-vdW-DF2 was 30% off, mostly too low, and misses). Without Au and Ag r²SCAN+rVV10's error is 32%, which would miss. The 31 on bare oxides and graphite were 18% off, which passes (rev-vdW-DF2 was 29% off, and misses). The 20 prefactors of desorption were 1.5 decades off, mostly too high, which only just passes, but is no better than guessing one value for all. The 16 free-energy barriers to a first reaction on metals were 26% off, mostly too low, which misses (rev-vdW-DF2 was 26% off, mostly too low, and misses). The 14 free-energy barriers to a layer's decomposition on metals were 51% off, mostly too high, which misses, and is no better than guessing one value for all (rev-vdW-DF2 was 50% off, and misses). The worst was four times too high, in a perfect layer that left its fragments no free site, and 3 more layers gave no value. The 10 chances that a precursor reacts at a collision were 4.2 decades off, too high in 8, which misses, and is no better than guessing one value for all (rev-vdW-DF2 was 4.0 decades off, too high in 8, and misses). About half of those references are our estimates from the dose that saturates a face, whereas the calculation is for its best site. The 12 chances that H₂ or CH₄ reacts at a collision with a metal were 1.6 decades off, too high in 12, which passes (rev-vdW-DF2 was 1.0 decades off, too high in 10, and passes). The 43 full layers' densities were 27% off, which misses. On metals the outcome was right for 42 of 43 molecules that react on heating, and 18 of 27 that leave whole, which misses. Another 5 of its slowest cases hadn't ended. No rate was checked for a precursor of Mo, Ru or Hf, on a native oxide, or for any precursor on a layer. These are calculated steps on ideal slabs, and no forecast of whether or where a film grows, even where the methods agree. A rule that we built on such steps called 22 of 50 published cases of selective deposition rightly (44%), where always saying “no selectivity” gets 25."], "members": [{"member": "BuSH [butanethiol]", "note": "BuSH → SBu* + H*, by S–H scission, on the face's metal atoms.", "r²SCAN+rVV10": -1.09, "rev-vdW-DF2": -0.94, "optB88-vdW": -0.97}, {"member": "SiMe₃(NMe₂) [(dimethylamino)trimethylsilane]", "note": "SiMe₃(NMe₂) → C₅H₁₄NSi* + H*, by C–H scission, on the face's metal atoms.", "r²SCAN+rVV10": -0.45, "rev-vdW-DF2": -0.4, "optB88-vdW": -0.52}, {"member": "aniline", "note": "aniline → NHPh* + H*, by N–H scission, on the face's metal atoms. Another reaction is quicker, but mostly turns back (aniline → NHPh* + H*, by N–H scission, with the H going to the face's O).", "r²SCAN+rVV10": -0.24, "rev-vdW-DF2": -0.12, "optB88-vdW": -0.15}], "agreement": {"margin": 0.03, "all methods": {"on_each_member's_sign": {"agree": 3, "disagree": 0}, "on_each_pair's_order": {"agree": 3, "disagree": 0}}, "rev-vdW-DF2 against r²SCAN+rVV10": {"on_each_member's_sign": {"agree": 3, "disagree": 0}, "on_each_pair's_order": {"agree": 3, "disagree": 0}, "mean_difference": 0.107, "mean_absolute_difference_as_percent_of_the_mean_size": 18.0, "mean_absolute_difference_in_changes_between_members_as_percent_of_their_mean_size": 11.8}, "optB88-vdW against r²SCAN+rVV10": {"on_each_member's_sign": {"agree": 3, "disagree": 0}, "on_each_pair's_order": {"agree": 3, "disagree": 0}, "mean_difference": 0.0467, "mean_absolute_difference_as_percent_of_the_mean_size": 15.7, "mean_absolute_difference_in_changes_between_members_as_percent_of_their_mean_size": 22.4}}}, {"quantity": "the fastest reaction's barrier from the bound molecule, in eV", "methods_and_checks": ["Plane-wave PAW DFT on slabs in the DFT code. Learned potentials proposed the structures, r²SCAN+rVV10 converged them, and any other method is a single point on those. Energies have no zero-point terms. The fastest of the searched reactions is taken for each member, by transition-state theory at 250 °C and 10 Pa, so its sort can change along the series. No rate can exceed the gas's collisions with a site. A star marks what is bound to the surface, and an amorphous face is one small patch, whose sites may not be typical. A product can fall back until its by-product leaves, or until a further step uses it up, which is assumed to take a second. An H atom that splits off an arriving molecule on a metal is assumed not to return. This method's transition states missed our check against measurements: r²SCAN+rVV10 put 18 of 19, mostly of small molecules on silicon and metals, lower against the gas than experiments do, and was off by 0.38 eV on average (76% of their mean size, or 3.7 decades in a rate at 250 °C), and rev-vdW-DF2 by 0.30 eV (59%). A second check judged r²SCAN+rVV10's mean errors by pass marks that we fixed beforehand. Its measurements are mostly of small molecules, and its desorptions mostly of weakly bound ones, near 200 K. The 55 free-energy barriers to desorption from metals were 22% off, mostly too high, which passes, but is no better than guessing one value for all (rev-vdW-DF2 was 30% off, mostly too low, and misses). Without Au and Ag r²SCAN+rVV10's error is 32%, which would miss. The 31 on bare oxides and graphite were 18% off, which passes (rev-vdW-DF2 was 29% off, and misses). The 20 prefactors of desorption were 1.5 decades off, mostly too high, which only just passes, but is no better than guessing one value for all. The 16 free-energy barriers to a first reaction on metals were 26% off, mostly too low, which misses (rev-vdW-DF2 was 26% off, mostly too low, and misses). The 14 free-energy barriers to a layer's decomposition on metals were 51% off, mostly too high, which misses, and is no better than guessing one value for all (rev-vdW-DF2 was 50% off, and misses). The worst was four times too high, in a perfect layer that left its fragments no free site, and 3 more layers gave no value. The 10 chances that a precursor reacts at a collision were 4.2 decades off, too high in 8, which misses, and is no better than guessing one value for all (rev-vdW-DF2 was 4.0 decades off, too high in 8, and misses). About half of those references are our estimates from the dose that saturates a face, whereas the calculation is for its best site. The 12 chances that H₂ or CH₄ reacts at a collision with a metal were 1.6 decades off, too high in 12, which passes (rev-vdW-DF2 was 1.0 decades off, too high in 10, and passes). The 43 full layers' densities were 27% off, which misses. On metals the outcome was right for 42 of 43 molecules that react on heating, and 18 of 27 that leave whole, which misses. Another 5 of its slowest cases hadn't ended. No rate was checked for a precursor of Mo, Ru or Hf, on a native oxide, or for any precursor on a layer. These are calculated steps on ideal slabs, and no forecast of whether or where a film grows, even where the methods agree. A rule that we built on such steps called 22 of 50 published cases of selective deposition rightly (44%), where always saying “no selectivity” gets 25."], "members": [{"member": "BuSH [butanethiol]", "note": "BuSH → SBu* + H*, by S–H scission, on the face's metal atoms.", "r²SCAN+rVV10": 0.36, "rev-vdW-DF2": 0.35, "optB88-vdW": 0.43}, {"member": "SiMe₃(NMe₂) [(dimethylamino)trimethylsilane]", "note": "SiMe₃(NMe₂) → C₅H₁₄NSi* + H*, by C–H scission, on the face's metal atoms.", "r²SCAN+rVV10": 0.48, "rev-vdW-DF2": 0.33, "optB88-vdW": 0.38}, {"member": "aniline", "note": "aniline → NHPh* + H*, by N–H scission, on the face's metal atoms. Another reaction is quicker, but mostly turns back (aniline → NHPh* + H*, by N–H scission, with the H going to the face's O).", "r²SCAN+rVV10": 1.14, "rev-vdW-DF2": 1.1, "optB88-vdW": 1.2}], "agreement": {"margin": 0.03, "all methods": {"on_each_member's_sign": {"agree": 3, "disagree": 0}, "on_each_pair's_order": {"agree": 2, "disagree": 1}}, "rev-vdW-DF2 against r²SCAN+rVV10": {"on_each_member's_sign": {"agree": 3, "disagree": 0}, "on_each_pair's_order": {"agree": 2, "disagree": 0, "too_close_to_tell": 1}, "mean_difference": -0.0667, "mean_absolute_difference_as_percent_of_the_mean_size": 10.1, "mean_absolute_difference_in_changes_between_members_as_percent_of_their_mean_size": 17.9}, "optB88-vdW against r²SCAN+rVV10": {"on_each_member's_sign": {"agree": 3, "disagree": 0}, "on_each_pair's_order": {"agree": 2, "disagree": 1}, "mean_difference": 0.01, "mean_absolute_difference_as_percent_of_the_mean_size": 11.6, "mean_absolute_difference_in_changes_between_members_as_percent_of_their_mean_size": 21.8}}}, {"quantity": "the fastest reaction's effective free-energy barrier G at 250 °C and 10 Pa, in eV, such that its rate for a site is (kT/h) exp(−G/kT)", "methods_and_checks": ["Plane-wave PAW DFT on slabs in the DFT code. Learned potentials proposed the structures, r²SCAN+rVV10 converged them, and any other method is a single point on those. Energies have no zero-point terms. The fastest of the searched reactions is taken for each member, by transition-state theory at 250 °C and 10 Pa, so its sort can change along the series. No rate can exceed the gas's collisions with a site. A star marks what is bound to the surface, and an amorphous face is one small patch, whose sites may not be typical. A product can fall back until its by-product leaves, or until a further step uses it up, which is assumed to take a second. An H atom that splits off an arriving molecule on a metal is assumed not to return. This method's transition states missed our check against measurements: r²SCAN+rVV10 put 18 of 19, mostly of small molecules on silicon and metals, lower against the gas than experiments do, and was off by 0.38 eV on average (76% of their mean size, or 3.7 decades in a rate at 250 °C), and rev-vdW-DF2 by 0.30 eV (59%). A second check judged r²SCAN+rVV10's mean errors by pass marks that we fixed beforehand. Its measurements are mostly of small molecules, and its desorptions mostly of weakly bound ones, near 200 K. The 55 free-energy barriers to desorption from metals were 22% off, mostly too high, which passes, but is no better than guessing one value for all (rev-vdW-DF2 was 30% off, mostly too low, and misses). Without Au and Ag r²SCAN+rVV10's error is 32%, which would miss. The 31 on bare oxides and graphite were 18% off, which passes (rev-vdW-DF2 was 29% off, and misses). The 20 prefactors of desorption were 1.5 decades off, mostly too high, which only just passes, but is no better than guessing one value for all. The 16 free-energy barriers to a first reaction on metals were 26% off, mostly too low, which misses (rev-vdW-DF2 was 26% off, mostly too low, and misses). The 14 free-energy barriers to a layer's decomposition on metals were 51% off, mostly too high, which misses, and is no better than guessing one value for all (rev-vdW-DF2 was 50% off, and misses). The worst was four times too high, in a perfect layer that left its fragments no free site, and 3 more layers gave no value. The 10 chances that a precursor reacts at a collision were 4.2 decades off, too high in 8, which misses, and is no better than guessing one value for all (rev-vdW-DF2 was 4.0 decades off, too high in 8, and misses). About half of those references are our estimates from the dose that saturates a face, whereas the calculation is for its best site. The 12 chances that H₂ or CH₄ reacts at a collision with a metal were 1.6 decades off, too high in 12, which passes (rev-vdW-DF2 was 1.0 decades off, too high in 10, and passes). The 43 full layers' densities were 27% off, which misses. On metals the outcome was right for 42 of 43 molecules that react on heating, and 18 of 27 that leave whole, which misses. Another 5 of its slowest cases hadn't ended. No rate was checked for a precursor of Mo, Ru or Hf, on a native oxide, or for any precursor on a layer. These are calculated steps on ideal slabs, and no forecast of whether or where a film grows, even where the methods agree. A rule that we built on such steps called 22 of 50 published cases of selective deposition rightly (44%), where always saying “no selectivity” gets 25."], "members": [{"member": "BuSH [butanethiol]", "note": "BuSH → SBu* + H*, by S–H scission, on the face's metal atoms. In r²SCAN+rVV10 that rate is 10^4.4 s⁻¹.", "r²SCAN+rVV10": 0.9, "rev-vdW-DF2": 0.9, "optB88-vdW": 0.9}, {"member": "SiMe₃(NMe₂) [(dimethylamino)trimethylsilane]", "note": "SiMe₃(NMe₂) → C₅H₁₄NSi* + H*, by C–H scission, on the face's metal atoms. In r²SCAN+rVV10 that rate is 10^4.0 s⁻¹. By r²SCAN+rVV10 at 250 °C its H could return within a second, so its rate holds only if that H is carried off.", "r²SCAN+rVV10": 0.94, "rev-vdW-DF2": 0.98, "optB88-vdW": 0.92}, {"member": "aniline", "note": "aniline → NHPh* + H*, by N–H scission, on the face's metal atoms. Another reaction is quicker, but mostly turns back (aniline → NHPh* + H*, by N–H scission, with the H going to the face's O). In r²SCAN+rVV10 that rate is 10^1.9 s⁻¹.", "r²SCAN+rVV10": 1.15, "rev-vdW-DF2": 1.27, "optB88-vdW": 1.24}], "agreement": {"margin": 0.05, "all methods": {"on_each_member's_sign": {"agree": 3, "disagree": 0}, "on_each_pair's_order": {"agree": 2, "disagree": 0, "too_close_to_tell": 1}}, "rev-vdW-DF2 against r²SCAN+rVV10": {"on_each_member's_sign": {"agree": 3, "disagree": 0}, "on_each_pair's_order": {"agree": 2, "disagree": 0, "too_close_to_tell": 1}, "mean_difference": 0.0533, "mean_absolute_difference_as_percent_of_the_mean_size": 5.4, "mean_absolute_difference_in_changes_between_members_as_percent_of_their_mean_size": 48.0}, "optB88-vdW against r²SCAN+rVV10": {"on_each_member's_sign": {"agree": 3, "disagree": 0}, "on_each_pair's_order": {"agree": 2, "disagree": 0, "too_close_to_tell": 1}, "mean_difference": 0.0233, "mean_absolute_difference_as_percent_of_the_mean_size": 3.7, "mean_absolute_difference_in_changes_between_members_as_percent_of_their_mean_size": 44.0}}}]}